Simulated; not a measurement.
{"formula": "C4H6N11NaO2", "space_group": "C2/c", "property": "relaxed structure and formation energy", "method": {"name": "r²SCAN+rVV10", "program": "dft", "known_error": "On molecular and organic crystals with hydrogen in our tests, none with a Hubbard U, it put 14 formation energies 0.1 eV per atom below their measured enthalpies, and made volumes 5% too small, on average. Its competing phases and elements may have used any of our builds. Put on one zero, their energies agreed within 0.13 meV per atom in nine of ten, but about one magnetic run in fifty ended in another state."}, "notes": ["The hull is built from a list of measured and predicted phases of these elements, in the same method. Most of those were relaxed by a learned potential and then loosely by DFT, which in a few left the potential's cell as it was.", "The formation energy leaves out zero-point energy, which matters with so much hydrogen.", "An organic compound can lie far above the hull and still keep, since its bonds change only over high barriers.", "The groups are judged by their atoms' distances, and leave out bonds to metals.", "A label such as C1 counts that element's sites, in the structure's order.", "The formation energy is relative to bcc Na, graphite, O₂ molecules, N₂ molecules and H₂ molecules.", "Our list of phases has no other structure of this formula, so none was compared.", "The gap in r²SCAN+rVV10 is typically 20 to 30% too narrow, by our tests."], "caution": "Some of these results are doubtful; see the notes after them.", "structure": {"cell": {"a": 16.09, "b": 9.096, "c": 6.927, "beta": 106.01}, "sites": [["Na", "4e", 0, 0.0707, 0.25], ["C", "8f", 0.0578, 0.4394, 0.3556], ["C", "8f", 0.1983, 0.4683, 0.6122], ["O", "8f", 0.0748, 0.1132, 0.9842], ["N", "4e", 0, 0.3441, 0.25], ["N", "8f", 0.039, 0.419, 0.8219], ["N", "8f", 0.132, 0.3906, 0.4981], ["N", "8f", 0.1421, 0.2483, 0.5548], ["N", "8f", 0.2125, 0.2429, 0.6984], ["N", "8f", 0.2492, 0.3775, 0.739], ["H", "8f", 0.0666, 0.2147, 0.9364], ["H", "8f", 0.1354, 0.1073, 0.0611], ["H", "8f", 0.208, 0.4152, 0.1028]], "relaxed_in": "r²SCAN+rVV10", "before_relaxation": {"source": "a measured one from the Crystallography Open Database", "space_group": "C2/c", "cell": {"a": 16.945, "b": 9.088, "c": 7.091, "beta": 109.43}, "sites": [["Na", "4e", 0, 0.0731, 0.25], ["C", "8f", 0.0563, 0.4408, 0.3576], ["C", "8f", 0.1945, 0.4648, 0.6152], ["O", "8f", 0.0733, 0.1107, 0.9891], ["N", "4e", 0, 0.3451, 0.25], ["N", "8f", 0.0387, 0.4174, 0.8247], ["N", "8f", 0.1299, 0.3913, 0.5022], ["N", "8f", 0.1404, 0.2472, 0.5546], ["N", "8f", 0.2116, 0.2404, 0.6968], ["N", "8f", 0.2475, 0.3728, 0.7402], ["H", "8f", 0.068, 0.192, 0.943], ["H", "8f", 0.1223, 0.1, 0.046], ["H", "8f", 0.2023, 0.4342, 0.109]]}}, "values": {"formation_energy_eV_per_atom": -0.16, "energy_above_hull_meV_per_atom": 284, "cohesive_energy_eV_per_atom": 4.51, "band_gap_eV": 3.27, "gap_is_direct": false, "least_direct_gap_eV": 3.28, "density_g_per_cm3": 1.79, "volume_Å3_per_atom": 10.15, "magnetic_order": "none", "covalent_groups_of_non_metals_per_formula_unit": {"C4H2N11": 1, "H2O": 2}, "dimensions_of_bonding": 1, "is_polar": false, "nearest_neighbours_Å": {"O–H": 0.98, "C–H": 1.08, "N–N": 1.29, "C–N": 1.31, "Na–O": 2.41}, "neighbours": {"Na": "4 O (2 at 2.41 and 2 at 2.49 Å) and 3 N (1 at 2.49 and 2 at 3.10 Å) [distorted NaO₄N₃ pentagonal bipyramid]", "C1": "3 N (2 at 1.33 and 1 at 1.40 Å)", "C2": "1 H at 1.08 Å and 2 N at 1.31 and 1.34 Å (N–C–N 108°)", "O": "2 H at 0.98 Å (105° apart) and 2 Na at 2.41 and 2.49 Å (Na–O–Na 98°)", "N1": "2 C at 1.33 Å (99° apart) and 1 Na at 2.49 Å", "N2 and N6": "1 C at 1.31 to 1.33 Å and 1 N at 1.35 to 1.37 Å (C–N–N 104 to 106°)", "N3": "2 C at 1.34 and 1.40 Å and 1 N at 1.35 Å", "N4": "2 N at 1.29 and 1.35 Å (106° apart) and 1 Na at 3.10 Å", "N5": "2 N at 1.29 and 1.35 Å (111° apart)", "H1": "1 O at 0.98 Å, facing 1 N at 2.02 Å (O–H···N 175°)", "H2": "1 O at 0.98 Å, facing 1 N at 1.99 Å (O–H···N 167°)", "H3": "1 C at 1.08 Å"}, "shortest_distances_of_other_pairs_Å": {"Na–Na": 3.69}, "lowest_mixture_of_other_formulas": [{"formula": "C3H6N6", "space_group": "P2_1/c", "share_of_atoms": 0.312, "formation_energy_eV_per_atom": -0.23}, {"formula": "N2", "space_group": "P4_2/mnm", "share_of_atoms": 0.25, "formation_energy_eV_per_atom": -0.047, "structure_is_from": "the Materials Project"}, {"formula": "NH4CH2O2N", "space_group": "Ibam", "share_of_atoms": 0.229, "formation_energy_eV_per_atom": -0.731, "structure_is_from": "the Materials Project"}, {"formula": "NaCON", "space_group": "R-3c", "share_of_atoms": 0.167, "formation_energy_eV_per_atom": -1.156, "structure_is_from": "our own calculations"}, {"formula": "C", "share_of_atoms": 0.042}], "energy_above_that_mixture_meV_per_atom": 284}, "measured": ["Measured at an unlisted temperature: a = 16.945 Å, b = 9.088 Å, c = 7.091 Å and β = 109.43° (Wu et al., New Journal of Chemistry, 2019; COD 7058167). The relaxed volume is 5.4% smaller. In the measured cell, the relaxed fractional coordinates put every atom but H within 0.09 Å of its measured place, and every H within 0.23 Å. A measured place of H is often rough, above all where it was found with X-rays, which hardly see H and put it too near the atom that it is bonded to.", "Measured: volume 10.73 Å³/atom (296 K, diffraction)."], "notes_on_the_results": {"notes": ["DFT reaches this structure both by itself and after a learned potential has taken the relaxation's first steps. No distortion of lower symmetry was looked for, except any that an order of spins or orbitals brings, so the crystal may be unstable against one.", "In a separate calculation of its elastic constants at 0 K, a strain lowered the structure's energy, so it came out mechanically unstable. These values are for it undistorted.", "Its volume ends 5% smaller than in the measured structure from which it began. The calculation leaves out thermal and zero-point expansion.", "Through its 4 O and 3 N, Na shares edges with 2 Na. That count leaves out C.", "The strongest bonds, judged by their lengths, form chains, and the shortest contact between those is N–H at 1.99 Å. Between atoms other than H it is O–N at 2.95 Å.", "The relaxed crystal is itself among the listed phases, and the Materials Project or the COD lists a sample in its space group.", "No moments survive from a start with parallel spins.", "The band gap is indirect, from the zone-boundary point k = (1, 0, 0) to a point near k = (0.36, 0, 0.26). The least direct gap lies at the zone-boundary point k = (1, 0, 0). Here k is in the reciprocal axes of the conventional cell."]}, "run_times": {"relaxation_and_ground_state": ["The learned potential PET-MAD, first guess at the structure, which DFT may not use (48 atoms): 16 s on 4 vCPUs (Intel Xeon).", "r²SCAN+rVV10 single point, 2 runs (48 atoms, 24 k-points, spin-polarised): 11 to 15 s each on 16 vCPUs (AMD EPYC).", "r²SCAN+rVV10 relaxation, 4 runs (48 atoms): from 18 s (80 k-points, 2 steps) to 38 s (24 k-points, 16 steps) on 16 vCPUs (AMD EPYC), summing to 95 s.", "r²SCAN+rVV10 single point with band energies, 3 runs (48 atoms, 24 k-points): from 9 s (bands at 10 k-points) to 19 s (bands at 26 k-points) on 16 vCPUs (AMD EPYC), summing to 47 s.", "Together these used 46 vCPU-minutes."]}}